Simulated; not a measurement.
{"formula": "TiIr2Al3", "space_group": "Pmc2_1", "property": "Bader charges", "method": {"name": "r²SCAN, with Bader's analysis of the density", "program": "our DFT code", "known_error": "In our tests on over 100 crystals, our DFT code's and VASP's mean charges of an element differed by 0.01 e in the median, and by about 0.3 e at most, in perchlorates, where our DFT code's match a calculation with all the electrons."}, "notes": ["Sites are numbered by element in the order of the structure's list, and are given only where an element's atoms differ by 0.05 e or more.", "A Bader charge is not an oxidation state: in a salt it's usually smaller, and in an alloy it also counts how the atoms share the space.", "Our own script averages the atoms' charges, and gives any maximum of the density on a bond between two like atoms of a non-metal or metalloid to those atoms.", "Electrons between the atoms, as in an electride, count as an atom's unless the density has a maximum there.", "The values leave out spin–orbit coupling."], "values": {"mean_charges_e": {"Ti": 1.5, "Ir": -3.65, "Al": 1.94}, "charges_of_unlike_sites_e": {"Ir1": -3.81, "Ir2": -3.49, "Al1": 1.95, "Al2": 2.0, "Al3": 1.85}, "mean_basin_volumes_Å3": {"Ti": 9.8, "Ir": 31.0, "Al": 6.2}}, "structure": {"cell": {"a": 4.061, "b": 7.862, "c": 5.662}, "sites": [["Ti", "2a", 0, 0.0946, 0], ["Ir", "2a", 0, 0.4082, 0.1929], ["Ir", "2b", 0.5, 0.0855, 0.7007], ["Al", "2a", 0, 0.2798, 0.5918], ["Al", "2b", 0.5, 0.2262, 0.2979], ["Al", "2b", 0.5, 0.4, 0.8841]], "relaxed_in": "r²SCAN", "starting_structure": "a calculated one from the Alexandria database"}, "ground_state": {"method": "r²SCAN", "program": "our DFT code", "energy_above_hull_meV_per_atom": 93, "magnetic_order": "none"}, "run_times": {"this_property": ["Our DFT code, r²SCAN single point with Bader charges (12 atoms, 490 k-points): 70 s on 4 vCPUs (AMD EPYC)."]}}